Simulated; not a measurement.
{"formula": "Zn2GaO2N", "space_group": "Cmc2_1", "property": "orbital make-up of the electronic states", "method": {"name": "r²SCAN, with Löwdin's projections of the states", "program": "our DFT code", "known_error": "In our tests on 61 crystals, our DFT code and VASP agreed within 0.05 eV on a centre and 1 point on a share nine times in ten, but another choice of orbitals often changes a share by 10 to 60% of itself, and typically moves a centre by 0.1 eV, or by 0.3 for an early metal's d and 0.7 for a metal's p."}, "notes": ["Our DFT code projects the states on free atoms' orbitals, made orthogonal by Löwdin's method, and our own script averages over energy, so counts and shares are approximate.", "A shell's centre is the mean energy of the middle 80% of its filled states, over all its element's atoms, and its marks are the means around their 10% and 90% points. Its count includes its share of the bonds, so a formally empty shell has one too.", "What a shell has below the lowest energy that is counted, as in the 2s bands of N, O and F, is left out, so its count can be short.", "In our tests against measurement (in arXiv:1505.05245 and arXiv:2007.11150), r²SCAN put the d states of Zn and Cd 1.6 to 3.2 eV too high.", "Energies are from the valence-band top, and states are counted down to −12 eV, or −17 for Zn 3d and Ga 4s. A shell may have gaps between its marks, so its centre is a mean and needn't be a level. Weight in a distant band can pull a mark far out, and the centre too.", "The shares of the highest filled and the lowest empty state are means over any states that are degenerate with them. Those within 0.3 eV can differ, since a flatter band nearby can outweigh that state.", "The remaining notes are on the crystal's structure and ground state.", "The gap of an oxide of Zn, Cd, In or tetravalent Sn in r²SCAN is often half the real one."], "caution": "Some of these results are doubtful; see the notes after them.", "values": {"filled_shells": {"Zn 3d": {"electrons_per_atom": 9.9, "centre_eV": -4.86, "lower_mark_eV": -5.9, "upper_mark_eV": -2.7}, "Ga 4s": {"electrons_per_atom": 0.7, "centre_eV": -6.69, "lower_mark_eV": -14.5, "upper_mark_eV": -2.7}, "Ga 4p": {"electrons_per_atom": 0.9, "centre_eV": -3.77, "lower_mark_eV": -6.1, "upper_mark_eV": -1.1}, "O 2p": {"electrons_per_atom": 5.2, "centre_eV": -3.46, "lower_mark_eV": -6.0, "upper_mark_eV": -1.0}, "N 2p": {"electrons_per_atom": 4.6, "centre_eV": -2.09, "lower_mark_eV": -5.7, "upper_mark_eV": -0.4}}, "shares_within_0.3_eV_of_the_valence_band_top_percent": {"N 2p": 45, "O 2p": 35, "Zn 3d": 14, "Ga 4p": 2, "the rest": 4}, "shares_within_0.3_eV_of_the_conduction_band_bottom_percent": {"Ga 4s": 12, "O 2p": 4, "N 2p": 4, "Ga 4p": 1, "Zn 3d": 1, "the rest": 78}, "shares_of_the_highest_filled_state_percent": {"N 2p": 42, "O 2p": 40, "Zn 3d": 14, "Ga 4s": 1, "the rest": 4}, "shares_of_the_lowest_empty_state_percent": {"Ga 4s": 14, "the rest": 85}}, "structure": {"cell": {"a": 9.607, "b": 5.591, "c": 5.229}, "sites": [["Zn", "8b", 0.1614, 0.1707, 0], ["Ga", "4a", 0, 0.3443, 0.494], ["O", "8b", 0.1602, 0.1729, 0.6117], ["N", "4a", 0, 0.3433, 0.133]], "relaxed_in": "r²SCAN", "starting_structure": "a calculated one from the Alexandria database"}, "ground_state": {"method": "r²SCAN", "program": "our DFT code", "energy_above_hull_meV_per_atom": 18, "magnetic_order": "none"}, "notes_on_the_results": {"notes": ["The rest of the states lies in shells that aren't named, such as most elements' outer s, or in no orbital, as between the atoms. At the conduction-band bottom it is so large that the named shells are a poor description. Most metals' empty p shells aren't projected on, so their neighbours' counts and shares take in part of that weight."]}, "run_times": {"this_property": ["Our DFT code, r²SCAN single point with density of states (12 atoms, 5×5×5 k-mesh, 1,584-point k-mesh for the density of states): 15 s on 16 vCPUs (AMD EPYC)."]}}